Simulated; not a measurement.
{"formula": "Ca2Ga3Al5", "space_group": "P-4m2", "property": "electric field gradients and quadrupole couplings", "method": {"name": "r²SCAN", "program": "dft", "known_error": "In our tests on 74 crystals, 83 quadrupole couplings of various elements lay typically 10% from the measured ones, and within 25% four times in five, though small ones can be far off."}, "notes": ["The gradients are for atoms at rest. Vzz is the tensor's principal value of largest size. A coupling is the size of eQVzz/h, for the isotope's tabulated quadrupole moment Q (Stone, IAEA, INDC(NDS)-0833, 2021). A site's number counts its element's sites in the structure's order."], "caution": "Some of these results are doubtful; see the notes after them.", "values": {"sites": {"Ca": {"Vzz_1e21_V_per_m2": 0.84, "asymmetry": 0.3, "isotope": "43Ca", "quadrupole_coupling_size_MHz": 0.831, "highest_NQR_line_MHz": 0.176}, "Ga1": {"Vzz_1e21_V_per_m2": -3.84, "asymmetry": 0.0, "isotope": "69Ga", "quadrupole_coupling_size_MHz": 15.9, "highest_NQR_line_MHz": 7.93}, "Ga2": {"Vzz_1e21_V_per_m2": 3.33, "asymmetry": 0.11, "isotope": "69Ga", "quadrupole_coupling_size_MHz": 13.8, "highest_NQR_line_MHz": 6.9}, "Al1": {"Vzz_1e21_V_per_m2": -1.76, "asymmetry": 0.0, "Vzz_axis": "along c", "isotope": "27Al", "quadrupole_coupling_size_MHz": 6.25, "highest_NQR_line_MHz": 1.87}, "Al2": {"Vzz_1e21_V_per_m2": -1.51, "asymmetry": 0.0, "Vzz_axis": "along c", "isotope": "27Al", "quadrupole_coupling_size_MHz": 5.34, "highest_NQR_line_MHz": 1.6}, "Al3": {"Vzz_1e21_V_per_m2": -1.42, "asymmetry": 0.0, "Vzz_axis": "along c", "isotope": "27Al", "quadrupole_coupling_size_MHz": 5.04, "highest_NQR_line_MHz": 1.51}, "Al4": {"Vzz_1e21_V_per_m2": -0.65, "asymmetry": 0.12, "Vzz_axis": "along c (towards a neighbouring Ga)", "isotope": "27Al", "quadrupole_coupling_size_MHz": 2.3, "highest_NQR_line_MHz": 0.687}}}, "structure": {"cell": {"a": 4.302, "c": 10.985}, "sites": [["Ca", "2g", 0, 0.5, 0.2458], ["Ga", "1a", 0, 0, 0], ["Ga", "2g", 0, 0.5, 0.8662], ["Al", "1b", 0.5, 0.5, 0], ["Al", "1c", 0.5, 0.5, 0.5], ["Al", "1d", 0, 0, 0.5], ["Al", "2g", 0, 0.5, 0.64]], "relaxed_in": "r²SCAN", "starting_structure": "a calculated one from the Alexandria database"}, "ground_state": {"method": "r²SCAN", "program": "dft", "energy_above_hull_meV_per_atom": 44, "magnetic_order": "none"}, "notes_on_the_results": {"notes": ["By Löwdin's projections, Al1's p orbital along the axis of Vzz holds 0.76 electrons, and the two across it 0.60 each on average; Al2's p orbital along the axis of Vzz holds 0.83 electrons, and the two across it 0.67 each on average; Al3's p orbital along the axis of Vzz holds 0.83 electrons, and the two across it 0.67 each on average. These counts move charge from anions to cations, so they compare only between sites with like neighbours, and to about 0.03 electron. In our tests an imbalance of under 0.2 electron followed the gradient poorly.", "At Ca, Ga1 and Ga2, a coarser mesh of k-points may change the gradient by up to a quarter, or by 0.04 × 10²¹ V/m² where it is small.", "The remaining notes are on the crystal's structure and ground state.", "Another structure of this formula, one from Alexandria in space group Ibam, lies 24 meV per atom below the crystal."]}, "run_times": {"this_property": ["r²SCAN single point with electric field gradients, 2 runs (10 atoms): 9 s (968 k-points) and 16 s (1,960 k-points) on 16 vCPUs (AMD EPYC).", "r²SCAN single point (10 atoms, 432 k-points): 21 s on 4 vCPUs (AMD EPYC).", "Together these used 8.1 vCPU-minutes."]}}